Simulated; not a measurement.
{"formula": "TmInSnBr6", "space_group": "P312", "property": "effective masses", "method": {"name": "r²SCAN+rVV10 without spin–orbit coupling or phonons, as the bare bands' conductivity masses, averaged over each edge's carriers at 300 K", "program": "Our DFT code and BoltzTraP2 26.3.1", "known_error": "We have no test with 4f electrons in the core, and in our tests against HSE06 with spin–orbit coupling, r²SCAN's mean masses were 8% off for the electrons of 12 semiconductors and 13% off for the holes of nine, which were mostly too light."}, "notes": ["A carrier's mass is the harmonic mean over directions.", "The distance to the next band is the least at one k-point, among the states within 0.1 eV of the edge.", "Spin–orbit coupling on its heavy atoms can change the masses markedly.", "Real 4f levels, which are left out, can lie within the gap, and then take the place of a band edge.", "The remaining notes are on the crystal's structure and ground state.", "Tm is calculated as trivalent, with its 4f electrons held in the core, so their moment and levels are left out. Its PAW file is pslibrary's, regenerated with an added f projector that was set by agreement with VASP.", "Tm's empty 4f level may really lie below the conduction band, and narrow the gap.", "The gap in r²SCAN+rVV10 is usually too narrow, unless a real 4f level lies inside it.", "With spin–orbit coupling a gap in r²SCAN+rVV10 is usually too narrow, so it needn't be nearer the real one than the gap without.", "The ground state's values with spin–orbit coupling are our DFT code's without it, plus the changes that VASP finds in r²SCAN, since our DFT code can't add it with our PAW files that hold 4f electrons in the core."], "caution": "The crystal's structure or ground state is in some doubt; see the notes after the results.", "structure": {"cell": {"a": 7.421, "c": 6.728}, "sites": [["Tm", "1a", 0, 0, 0], ["In", "1d", "1/3", "2/3", 0.5], ["Sn", "1e", "2/3", "1/3", 0], ["Br", "6l", 0.3121, 0.0225, 0.2392]], "relaxed_in": "r²SCAN+rVV10", "starting_structure": "a calculated one from the Alexandria database"}, "values": {"electron_mass_mₑ": 1.2, "electron_masses_by_direction_mₑ": {"in the ab plane": 1.4, "along c": 0.98}, "electron_density_of_states_mass_mₑ": 2.0, "effective_density_of_conduction_states_at_300_K_per_cm3": 7.1e+19, "conduction_bottom_at": "K", "distance_to_the_next_conduction_band_eV": 0.09, "hole_mass_mₑ": 1.3, "hole_masses_by_direction_mₑ": {"in the ab plane": 1.0, "along c": 3.1}, "hole_density_of_states_mass_mₑ": 1.6, "effective_density_of_valence_states_at_300_K_per_cm3": 5.1e+19, "valence_top_at": "Γ", "distance_to_the_next_valence_band_eV": 1.01}, "ground_state": {"method": "r²SCAN+rVV10", "program": "our DFT code", "energy_above_hull_meV_per_atom": 38, "magnetic_order_without_4f_moments": "none"}, "notes_on_the_results": {"notes": ["The remaining notes are on the crystal's structure and ground state.", "The ground state's band edges weren't searched for again with spin–orbit coupling, so its gap with that may be too wide."]}, "run_times": {"this_property": ["Our DFT code, r²SCAN+rVV10 single point with band energies, 2 runs (9 atoms, 36 k-points): 15 s (bands at 1 k-point) and 19 s (bands at 33 k-points) on 4 vCPUs (Intel Xeon).", "Our DFT code, r²SCAN+rVV10 single point with band energies, 4 runs (9 atoms, 36 k-points): from 13 s (bands at 178 k-points) to 28 s (bands at 320 k-points) on 16 vCPUs (Intel Xeon), summing to 79 s.", "BoltzTraP2, band interpolation and Boltzmann transport (9 atoms, 4 bands, 432 irreducible k-points): 6 s on 4 vCPUs (AMD EPYC).", "Together these used 24 vCPU-minutes."]}}